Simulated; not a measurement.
{"formula": "Sr3EuRhO6", "space_group": "R-3c", "property": "electronic permittivity and Born charges", "method": {"name": "HSE06 perturbation theory, with the ions held, on the structure from r²SCAN, in its magnetic order", "program": "dft", "known_error": "In our tests of HSE06 on 15 magnetic insulators, beside four in which it gave no value or didn't finish, the electronic permittivity was typically 6% from the measured one, and no crystal's mean error was much over 10%, except in two compounds of Eu, whose values were 20 and 51% too high."}, "notes": ["The indices and the reflectance, at normal incidence, hold well below the gap and above the vibrations, and the polarisability is by Clausius and Mossotti's relation. A single permittivity is a mean over directions, and the single index and the reflectance follow from the mean electronic permittivity. The principal indices are listed lowest first, and the birefringence is their spread.", "Tensors have x along a and y in the plane of a and b, and a Born tensor is that of the atom at its site's listed position, with a row for each direction of the field.", "The structure's stability wasn't tested in HSE06.", "The remaining notes are on the crystal's structure and ground state.", "r²SCAN puts Eu's filled 4f levels too high, which narrows the gap of a compound of divalent Eu or closes it, and its volume can be 5% too small. It also binds trivalent Eu too weakly, by about 0.6 eV for each Eu atom beyond its usual error, in our test against measurement.", "Beside the open 4f shell of trivalent Ce, Eu or Yb, the gap in r²SCAN usually opens at the 4f levels, and was 4 to 8 times too narrow in our tests on five oxides.", "r²SCAN can choose the wrong magnetic order, or give one to a crystal that really has none."], "caution": "Some of these results are doubtful; see the notes after them.", "structure": {"cell": {"a": 9.801, "c": 11.447}, "sites": [["Sr", "18e", 0.3695, 0, 0.25], ["Eu", "6a", 0, 0, 0.25], ["Rh", "6b", 0, 0, 0], ["O", "36f", 0.0247, 0.1819, 0.392]], "relaxed_in": "r²SCAN", "starting_structure": "a calculated one from the Materials Project"}, "values": {"electronic_permittivity": 4.28, "refractive_index": 2.07, "principal_refractive_indices": [1.988, 1.988, 2.223], "birefringence": 0.235, "reflectance_below_the_gap": 0.121, "electronic_polarisability_Å3_per_formula_unit": 19.8, "electronic_permittivity_tensor": [[3.95, 0, 0], [0, 3.95, 0], [0, 0, 4.94]], "born_charges_e": [{"site": "Sr", "mean": 2.62, "tensor": [[2.61, 0, 0], [0, 2.91, 0.4], [0, 0.28, 2.36]]}, {"site": "Eu", "mean": 3.82, "tensor": [[2.43, 0, 0], [0, 2.43, 0], [0, 0, 6.6]]}, {"site": "Rh", "mean": 1.44, "tensor": [[1.5, 0.01, 0], [-0.01, 1.5, 0], [0, 0, 1.31]]}, {"site": "O", "mean": -2.19, "tensor": [[-1.73, 0.45, -0.11], [0.33, -2.34, 0.3], [-0.18, 0.33, -2.5]]}]}, "ground_state": {"method": "r²SCAN", "program": "dft", "energy_above_hull_meV_per_atom": 0, "magnetic_order": "antiferromagnetic"}, "notes_on_the_results": {"notes": ["For one entry of the Born tensor of the site Rh, r²SCAN gives −0.81 e and HSE06 gives 1.31 e. So large a difference is rare in our runs, and either calculation's Born charges may be far off, as may any figure that rests on them.", "Where the gap without exact exchange is narrow or closed, as it is here, HSE06's electronic permittivity can be far off.", "The remaining notes are on the crystal's structure and ground state.", "Its Eu has a moment of about 6 μB, which marks it as trivalent, or nearly so. The real trivalent ion has no moment in its ground state, since its orbital moment, which is left out here, cancels its spin. r²SCAN also puts its one empty majority-spin 4f level at or just above the Fermi level, which closes any real gap or makes it far too narrow."]}, "run_times": {"this_property": ["HSE06 single point (22 atoms, 32 k-points, spin-polarised): 2.2 min on 16 vCPUs (Intel Xeon).", "HSE06 DFPT permittivity and Born charges with their ground state (22 atoms, 32 k-points, further k-points of its own for the field's response, spin-polarised): 15 min on 32 vCPUs (Intel Xeon).", "Together these used 8.7 vCPU-hours."]}}